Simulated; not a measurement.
{"series": "Ions by the loss of X from Si(tBu)X2, in the gas", "what_changes": "the ligand X", "about": "These values are gathered from the members' own records, and the series may have further members that aren't given here. A pair of members is compared in the methods that have both. The methods disagree on it if two put it in opposite orders, each by more than any stated margin, and it's otherwise too close to tell if one is within that margin. Signs are counted likewise. A percentage is null where the mean size is within the margin. Agreement between methods doesn't show that they're right.", "quantities": [{"quantity": "the threshold at 0 K of dissociative attachment, with the electron on what is lost, in eV", "methods_and_checks": ["A threshold is the least energy that an electron has to bring for the parts at rest, with no barrier or resonance calculated, and a negative one means that the step gives out energy. Single points in PySCF, in a triple-zeta basis with diffuse functions (quadruple zeta for CCSD(T)), on ωB97X-D3(BJ) structures, with a shared spin–orbit shift and, unless the value is vertical, zero-point energy. A member may never have been made. Each ion has the lowest form that any start reached. Other isomers weren't searched for, and may lie lower. Thresholds of attachment aren't checked against measurements."], "members": [{"member": "e⁻ + SiH2(tBu) → SiH(tBu) + H⁻ (X = H)", "ωB97M-V": 1.99, "PBE0-D3(BJ)": 2.33, "r²SCAN-D4": 2.4, "B2GP-PLYP-D3(BJ)": 2.41, "CCSD(T)": 2.18}, {"member": "e⁻ + SiMe2(tBu) → SiMe(tBu) + CH3⁻ (X = Me)", "ωB97M-V": 2.58, "PBE0-D3(BJ)": 2.94, "r²SCAN-D4": 2.97, "B2GP-PLYP-D3(BJ)": 2.78, "CCSD(T)": 2.65}, {"member": "e⁻ + Si(tBu)F2 → Si(tBu)F + F⁻ (X = F)", "ωB97M-V": 1.75, "PBE0-D3(BJ)": 2.04, "r²SCAN-D4": 2.23, "B2GP-PLYP-D3(BJ)": 1.9, "CCSD(T)": 1.88}, {"member": "e⁻ + Si(tBu)Cl2 → Si(tBu)Cl + Cl⁻ (X = Cl)", "ωB97M-V": -0.24, "PBE0-D3(BJ)": 0.09, "r²SCAN-D4": 0.19, "B2GP-PLYP-D3(BJ)": -0.05, "CCSD(T)": -0.14}], "agreement": {"margin": 0.05, "all methods": {"on_each_member's_sign": {"agree": 3, "disagree": 1}, "on_each_pair's_order": {"agree": 6, "disagree": 0}}, "PBE0-D3(BJ) against ωB97M-V": {"on_each_member's_sign": {"agree": 3, "disagree": 1}, "on_each_pair's_order": {"agree": 6, "disagree": 0}, "mean_difference": 0.33, "mean_absolute_difference_as_percent_of_the_mean_size": 20.1, "mean_absolute_difference_in_changes_between_members_as_percent_of_their_mean_size": 2.5}, "r²SCAN-D4 against ωB97M-V": {"on_each_member's_sign": {"agree": 3, "disagree": 1}, "on_each_pair's_order": {"agree": 6, "disagree": 0}, "mean_difference": 0.427, "mean_absolute_difference_as_percent_of_the_mean_size": 26.1, "mean_absolute_difference_in_changes_between_members_as_percent_of_their_mean_size": 3.3}, "B2GP-PLYP-D3(BJ) against ωB97M-V": {"on_each_member's_sign": {"agree": 3, "disagree": 0, "too_close_to_tell": 1}, "on_each_pair's_order": {"agree": 6, "disagree": 0}, "mean_difference": 0.24, "mean_absolute_difference_as_percent_of_the_mean_size": 14.6, "mean_absolute_difference_in_changes_between_members_as_percent_of_their_mean_size": 9.4}, "CCSD(T) against ωB97M-V": {"on_each_member's_sign": {"agree": 4, "disagree": 0}, "on_each_pair's_order": {"agree": 6, "disagree": 0}, "mean_difference": 0.122, "mean_absolute_difference_as_percent_of_the_mean_size": 7.5, "mean_absolute_difference_in_changes_between_members_as_percent_of_their_mean_size": 4.5}}}, {"quantity": "the threshold at 0 K of dissociative ionisation, in eV", "methods_and_checks": ["A threshold is the least energy that an electron has to bring for the parts at rest, with no barrier or resonance calculated, and a negative one means that the step gives out energy. Single points in PySCF, in a triple-zeta basis with diffuse functions (quadruple zeta for CCSD(T)), on ωB97X-D3(BJ) structures, with a shared spin–orbit shift and, unless the value is vertical, zero-point energy. A member may never have been made. Each ion has the lowest form that any start reached. Other isomers weren't searched for, and may lie lower. The check that follows covers only the members that are marked as within it. On 16 measured thresholds of dissociative ionisation (of halomethanes, three hydrides and three carbonyls), ωB97M-V is off by a mean of 0.25 eV (2.1%), which passes the limit of 3% that was set beforehand, as do its trends."], "members": [{"member": "e⁻ + SiH2(tBu) → SiH(tBu)⁺ + H + 2 e⁻ (X = H)", "ωB97M-V": 10.55, "PBE0-D3(BJ)": 10.51, "r²SCAN-D4": 10.59, "B2GP-PLYP-D3(BJ)": 10.6, "CCSD(T)": 10.76}, {"member": "e⁻ + SiMe2(tBu) → SiMe(tBu)⁺ + CH3 + 2 e⁻ (X = Me)", "ωB97M-V": 10.04, "PBE0-D3(BJ)": 10.03, "r²SCAN-D4": 9.92, "B2GP-PLYP-D3(BJ)": 10.06, "CCSD(T)": 10.22}, {"member": "e⁻ + Si(tBu)F2 → Si(tBu)F⁺ + F + 2 e⁻ (X = F)", "ωB97M-V": 13.1, "PBE0-D3(BJ)": 13.1, "r²SCAN-D4": 13.26, "B2GP-PLYP-D3(BJ)": 13.23, "CCSD(T)": 13.37}, {"member": "e⁻ + Si(tBu)Cl2 → Si(tBu)Cl⁺ + Cl + 2 e⁻ (X = Cl)", "ωB97M-V": 11.35, "PBE0-D3(BJ)": 11.42, "r²SCAN-D4": 11.47, "B2GP-PLYP-D3(BJ)": 11.38, "CCSD(T)": 11.49}], "agreement": {"margin": 0.05, "all methods": {"on_each_member's_sign": {"agree": 4, "disagree": 0}, "on_each_pair's_order": {"agree": 6, "disagree": 0}}, "PBE0-D3(BJ) against ωB97M-V": {"on_each_member's_sign": {"agree": 4, "disagree": 0}, "on_each_pair's_order": {"agree": 6, "disagree": 0}, "mean_difference": 0.005, "mean_absolute_difference_as_percent_of_the_mean_size": 0.3, "mean_absolute_difference_in_changes_between_members_as_percent_of_their_mean_size": 3.4}, "r²SCAN-D4 against ωB97M-V": {"on_each_member's_sign": {"agree": 4, "disagree": 0}, "on_each_pair's_order": {"agree": 6, "disagree": 0}, "mean_difference": 0.05, "mean_absolute_difference_as_percent_of_the_mean_size": 1.0, "mean_absolute_difference_in_changes_between_members_as_percent_of_their_mean_size": 9.2}, "B2GP-PLYP-D3(BJ) against ωB97M-V": {"on_each_member's_sign": {"agree": 4, "disagree": 0}, "on_each_pair's_order": {"agree": 6, "disagree": 0}, "mean_difference": 0.0575, "mean_absolute_difference_as_percent_of_the_mean_size": 0.5, "mean_absolute_difference_in_changes_between_members_as_percent_of_their_mean_size": 3.5}, "CCSD(T) against ωB97M-V": {"on_each_member's_sign": {"agree": 4, "disagree": 0}, "on_each_pair's_order": {"agree": 6, "disagree": 0}, "mean_difference": 0.2, "mean_absolute_difference_as_percent_of_the_mean_size": 1.8, "mean_absolute_difference_in_changes_between_members_as_percent_of_their_mean_size": 4.2}}}, {"quantity": "the threshold at 0 K of dissociative attachment, with the electron on what remains, in eV", "methods_and_checks": ["A threshold is the least energy that an electron has to bring for the parts at rest, with no barrier or resonance calculated, and a negative one means that the step gives out energy. Single points in PySCF, in a triple-zeta basis with diffuse functions (quadruple zeta for CCSD(T)), on ωB97X-D3(BJ) structures, with a shared spin–orbit shift and, unless the value is vertical, zero-point energy. A member may never have been made. Each ion has the lowest form that any start reached. Other isomers weren't searched for, and may lie lower. Thresholds of attachment aren't checked against measurements."], "members": [{"member": "e⁻ + SiH2(tBu) → SiH(tBu)⁻ + H (X = H)", "ωB97M-V": 1.96, "PBE0-D3(BJ)": 1.94, "r²SCAN-D4": 1.96, "B2GP-PLYP-D3(BJ)": 2.02, "CCSD(T)": 1.94}, {"member": "e⁻ + SiMe2(tBu) → SiMe(tBu)⁻ + CH3 (X = Me)", "ωB97M-V": 2.11, "PBE0-D3(BJ)": 2.13, "r²SCAN-D4": 1.98, "B2GP-PLYP-D3(BJ)": 2.13, "CCSD(T)": 2.04}, {"member": "e⁻ + Si(tBu)F2 → Si(tBu)F⁻ + F (X = F)", "ωB97M-V": 4.62, "PBE0-D3(BJ)": 4.56, "r²SCAN-D4": 4.72, "B2GP-PLYP-D3(BJ)": 4.72, "CCSD(T)": 4.65}, {"member": "e⁻ + Si(tBu)Cl2 → Si(tBu)Cl⁻ + Cl (X = Cl)", "ωB97M-V": 2.45, "PBE0-D3(BJ)": 2.51, "r²SCAN-D4": 2.56, "B2GP-PLYP-D3(BJ)": 2.48, "CCSD(T)": 2.37}], "agreement": {"margin": 0.05, "all methods": {"on_each_member's_sign": {"agree": 4, "disagree": 0}, "on_each_pair's_order": {"agree": 5, "disagree": 0, "too_close_to_tell": 1}}, "PBE0-D3(BJ) against ωB97M-V": {"on_each_member's_sign": {"agree": 4, "disagree": 0}, "on_each_pair's_order": {"agree": 6, "disagree": 0}, "mean_difference": 0.0, "mean_absolute_difference_as_percent_of_the_mean_size": 1.4, "mean_absolute_difference_in_changes_between_members_as_percent_of_their_mean_size": 4.8}, "r²SCAN-D4 against ωB97M-V": {"on_each_member's_sign": {"agree": 4, "disagree": 0}, "on_each_pair's_order": {"agree": 5, "disagree": 0, "too_close_to_tell": 1}, "mean_difference": 0.02, "mean_absolute_difference_as_percent_of_the_mean_size": 3.1, "mean_absolute_difference_in_changes_between_members_as_percent_of_their_mean_size": 9.9}, "B2GP-PLYP-D3(BJ) against ωB97M-V": {"on_each_member's_sign": {"agree": 4, "disagree": 0}, "on_each_pair's_order": {"agree": 6, "disagree": 0}, "mean_difference": 0.0525, "mean_absolute_difference_as_percent_of_the_mean_size": 1.9, "mean_absolute_difference_in_changes_between_members_as_percent_of_their_mean_size": 3.2}, "CCSD(T) against ωB97M-V": {"on_each_member's_sign": {"agree": 4, "disagree": 0}, "on_each_pair's_order": {"agree": 6, "disagree": 0}, "mean_difference": -0.035, "mean_absolute_difference_as_percent_of_the_mean_size": 1.8, "mean_absolute_difference_in_changes_between_members_as_percent_of_their_mean_size": 4.6}}}]}